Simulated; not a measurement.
{"formula": "Au3In3Sb", "space_group": "R-3", "property": "plasma frequency and Fermi velocity", "method": {"name": "r²SCAN", "program": "The DFT code and BoltzTraP2 26.3.1", "known_error": "In our tests on 28 metals, its plasma frequencies missed the measured ones by 13% in the median and were mostly too high, most of all in the magnets Fe and FeSn, at 1.7 and 2.6 times the measured."}, "notes": ["BoltzTraP2 interpolated the bands from 16240 irreducible k-points. The sums over the Fermi surface are at 300 K, without spin–orbit coupling. The plasma frequency is Drude's, unscreened. All electrons are taken to have one mean free path λ, which isn't calculated. Correlations that make electrons heavier are left out."], "structure": {"cell": {"a": 8.364, "c": 17.059}, "sites": [["Au", "18f", 0.0128, 0.3662, 0.4279], ["In", "18f", 0.0124, 0.2896, 0.5989], ["Sb", "6c", 0, 0, 0.1667]], "relaxed_in": "r²SCAN", "starting_structure": "a calculated one from the Alexandria database"}, "values": {"plasma_frequency_eV": 5.1, "rms_fermi_velocity_1e5_m_per_s": 7.83, "resistivity_times_mean_free_path_1e-16_ohm_m2": 16.0, "lowest_plasma_frequency_eV": 4.6, "highest_plasma_frequency_eV": 5.34, "resistivity_times_mean_free_path_along_best_axis_1e-16_ohm_m2": 14.8, "resistivity_times_mean_free_path_along_worst_axis_1e-16_ohm_m2": 18.8}, "ground_state": {"method": "r²SCAN", "program": "dft", "energy_above_hull_meV_per_atom": 131, "magnetic_order": "none"}, "notes_on_the_results": {"notes": ["The plasma frequency is 5.34 eV in the ab plane and 4.60 along c, with a root mean square of 5.10. On their own k-mesh, these sums have 0.40 states per eV and atom at the Fermi level.", "The resistivity times λ is 14.8 × 10⁻¹⁶ Ω m² in the ab plane and 18.8 along c, with a harmonic mean of 16.0."]}, "run_times": {"this_property": ["r²SCAN single point with band energies, 35 runs (14 atoms, 162 k-points): from 15 s (bands at 56 k-points) to 3.2 min (bands at 978 k-points) on 16 vCPUs (Intel Xeon), summing to 63 min.", "BoltzTraP2, band interpolation and Boltzmann transport, 5 runs (14 atoms, 5 bands): from 10 s (56 irreducible k-points) to 37 s (2,613 irreducible k-points) on 4 vCPUs (Intel Xeon), summing to 83 s.", "BoltzTraP2, band interpolation and Boltzmann transport, 2 runs (14 atoms, 5 bands): 2.4 min (6,842 irreducible k-points) and 17 min (16,240 irreducible k-points) on 32 vCPUs.", "Together these used 28 vCPU-hours."]}}